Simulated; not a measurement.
{"formula": "Sr2ZnIrO6", "space_group": "I4/m", "property": "lattice thermal conductivity", "of": {"temperature_K": 600}, "method": {"name": "the phonons' Boltzmann equation with three-phonon, four-phonon and isotope scattering but none by spins, and wave-like tunnelling between branches, on forces from r²SCAN", "program": "The DFT code, phono3py 4.13 and FourPhonon 1.3, with our own scripts for the force constants", "known_error": "In our tests near 300 K, some in PBEsol, crystals that were too anharmonic for this method or had imaginary modes came out at 0.3 to 4 times the measured value."}, "notes": ["The crystal is taken as perfectly ordered, and any mixing of its elements on one kind of site, as in a solid solution, would usually lower the conductivity, and greatly if their masses differ widely.", "The forces are those of the antiferromagnetic state that was calculated, at 0 K. Heat that the spins carry is left out, and so is their scattering of phonons. That scattering would lower the lattice's part, above all where the spins are disordered. In our test at 300 K, MnF₂, MnO and MnTe, and NiO and Fe₂O₃ with a U, came out at 0.7 to 1.4 times their measured conductivities, but Cr₂O₃ at 3.4 times.", "An element's sites are numbered in the order in which the structure lists them.", "Wavevectors q are in the reciprocal axes of the conventional cell.", "The values leave out spin–orbit coupling.", "The remaining notes are on the crystal's structure and ground state.", "The magnetic orders were compared without spin–orbit coupling, which is strong on Ir, and can change which is lowest.", "r²SCAN can choose the wrong magnetic order, or give one to a crystal that really has none."], "caution": "Some of these results are doubtful; see the notes after them.", "values": {"conductivity_W_per_m_K": null}, "structure": {"cell": {"a": 5.543, "c": 8.038}, "sites": [["Sr", "4d", 0, 0.5, 0.25], ["Zn", "2a", 0, 0, 0], ["Ir", "2b", 0, 0, 0.5], ["O", "4e", 0, 0, 0.2597], ["O", "8h", 0.2147, 0.3015, 0]], "relaxed_in": "r²SCAN", "starting_structure": "a calculated one from the Open Quantum Materials Database"}, "ground_state": {"method": "r²SCAN", "program": "dft", "energy_above_hull_meV_per_atom": 0, "magnetic_order": "antiferromagnetic"}, "notes_on_the_results": {"notes": ["The conductivity isn't settled, since at 600 K the calculated widths of its phonons are on average 18.4% of their frequencies, counting none as over 100%, and we trust this perturbation theory only up to 8%. Without four-phonon scattering, whose calculated rates are unsure once they are so high, the mean width would be 12.1%. The fitted force constants give no imaginary phonon.", "The solution itself came to 1.00 W/(m K), as a mean over directions. That and the figures below may be far off, and count as no values. In our tests, crystals that were too anharmonic mostly came out at 0.4 to 0.9 times their measured conductivities, but CuI at 4 times. The force constants were fitted to the forces in 64 randomly displaced supercells, with Born charges found by perturbation theory with PBEsol+U, on the crystal as relaxed in that, with a U of 2.5 eV on Ir.", "By direction, the solution came to 0.93 W/(m K) in the plane of a and b, and 1.15 along c.", "The heat capacity is 3.17 MJ/(m³ K). In displacements as large as classical thermal motion's, the cubic forces are 23% of the harmonic ones. The strongest bonds set that figure, which says little of a loosely held atom. Over all the modes, most of which carry little heat, the phonons' widths are on average 18.4% of their frequencies, and would be 12.1% without four-phonon scattering. Four-phonon collisions make 30% of the scattering of those that carry the heat.", "Half of the heat is carried by phonons below 103 cm⁻¹, and nine tenths below 581, in a spectrum that reaches 759 and whose widest gap runs from 422 to 540. Half is carried by free paths of over 0.49 nm, in modes that hold 6.9% of the heat capacity. Half is carried by phonons that are faster than 2.0 km/s, and half by those that live longer than 0.25 ps. These medians follow whichever modes still carry the heat, so more scattering can raise them.", "By frequency, in steps of 100 cm⁻¹ from zero, the shares of the heat are 49, 24, 5, 6, 1, 9 and 3%, with 4% above 700. By branch, counted from the lowest at each wavevector, the first 6 carry 15, 23, 7, 4, 2 and 3%, and the other 24 together 46%.", "These are the 8 modes with the largest shares of the heat on this mesh of 810 wavevectors, each with its number of equivalent wavevectors, its frequency, speed and lifetime, and their joint share: branch 2 at q = (1/9, 0, 0), ×4, 18 cm⁻¹, 2.7 km/s, 6.3 ps, 3.7%; branch 2 at q = (1/9, 1/9, 0), ×4, 30 cm⁻¹, 3.0 km/s, 1.7 ps, 1.1%; branch 2 at q = (1/9, 1/9, 1/5), ×8, 36 cm⁻¹, 3.1 km/s, 0.82 ps, 1.1%; branch 1 at q = (1/9, 0, 1/5), ×8, 25 cm⁻¹, 2.8 km/s, 0.74 ps, 0.9%; branch 3 at q = (0, 0, 1/5), ×2, 46 cm⁻¹, 5.4 km/s, 0.55 ps, 0.9%; branch 2 at q = (1/9, 0, 1/5), ×8, 29 cm⁻¹, 2.8 km/s, 0.65 ps, 0.8%; branch 2 at q = (2/9, 0, 1/5), ×8, 42 cm⁻¹, 2.6 km/s, 0.94 ps, 0.8%; branch 2 at q = (2/9, 0, 0), ×4, 36 cm⁻¹, 2.6 km/s, 1.8 ps, 0.8%. The modes nearest Γ also stand for the longer waves that the mesh misses, so their shares, and those of the lowest frequencies, depend on the mesh. The four-phonon rates are sampled at random, so the lifetime and share of a mode that is scattered mostly that way can be far off.", "It would be 20% higher without four-phonon scattering, the same with one isotope of each element, and 1% lower by relaxation times, which treat every collision as resisting the flow. Tunnelling between modes gives 66% of it, or 0.66 W/(m K), which is left out of the shares of the heat above. In grains of 100 nm, whose walls scatter every phonon, it is 1.00 W/(m K), or 100% as much. That includes 0.66 W/(m K) of tunnelling, which was calculated again with the walls' scattering added to the modes' widths. Of the heat in those grains, tunnelling aside, half is carried below 105 cm⁻¹ and nine tenths below 582, and the lowest three branches carry 44%. With tunnelling, the conductivity within such a grain is 0.92 W/(m K) along a, 0.92 along b and 1.15 along c. Tunnelling isn't calculated again for the mean values without four-phonon scattering and with one isotope of each element, but is held at 0.66 W/(m K).", "By the fitted force constants, the lowest optical mode at Γ is 44 cm⁻¹, with 92% of its kinetic energy on O (52% on O1 and 40% on O2); and the lowest mode of the waves that double the cell, at q = (1/2, 1/2, 0), is 24 cm⁻¹, with 69% of its kinetic energy on O (35% on O1 and 34% on O2) and 31% on Sr. Under 40 cm⁻¹ the fit can be off by tens of cm⁻¹, and can hide a weak instability. A mode can be low because its atoms are heavy, so these shares needn't show which atom is held most loosely.", "At 600 K its phonons are strongly damped. Heat then also shifts their frequencies, which is left out, and can change the value by a third or more.", "A separate calculation of its harmonic spectrum, by frozen waves, found no imaginary mode at its own wavevectors.", "The remaining notes are on the crystal's structure and ground state.", "Without a U, the gap in r²SCAN of a compound with moments on an open d shell can be several times too narrow."]}, "run_times": {"this_property": ["Drawing of randomly displaced supercells: 2 s on 4 vCPUs (AMD EPYC).", "r²SCAN single point, 68 runs (spin-polarised): from 15 s (60 atoms, 6 k-points) to 65 s (100 atoms, 12 k-points) on 16 vCPUs (AMD EPYC), summing to 41 min.", "PBEsol+U single point, 9 runs (20 atoms, spin-polarised): from 8 s (36 k-points, light settings) to 19 s (36 k-points) on 4 vCPUs (AMD EPYC), summing to 2.1 min.", "PBEsol+U single point (20 atoms, 256 k-points, spin-polarised): 14 s on 16 vCPUs (AMD EPYC).", "PBEsol+U search for the lowest filling of the orbitals, 2 runs (20 atoms, 18 k-points, spin-polarised, light settings): 5 to 9 s each on 4 vCPUs (AMD EPYC).", "PBEsol+U relaxation (20 atoms, 72 k-points, spin-polarised, 5 steps): 18 s on 16 vCPUs (AMD EPYC).", "PBEsol+U single point with band energies, 2 runs (20 atoms, 150 k-points, spin-polarised): 11 s (bands at 12 k-points) and 22 s (bands at 99 k-points) on 16 vCPUs (AMD EPYC).", "PBEsol+U DFPT permittivity and Born charges with their ground state (20 atoms, 150 k-points, further k-points of its own for the field's response, spin-polarised): 73 s on 16 vCPUs (AMD EPYC).", "phono3py and FourPhonon, phonon Boltzmann transport with three-phonon scattering and randomly sampled four-phonon processes, after a fit of force constants to given forces (10 atoms, 810 three-phonon q-points): 2.6 min on 16 vCPUs (Intel Xeon).", "Together these used 12 vCPU-hours."]}}